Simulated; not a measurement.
{"title": "the first reaction of F₂ near the Si–Si back bond of (*Si)₂SiF₂, on Si(100)-(2×1), with one H on each dimer atom (after 1 HF)", "sort": "an etchant's first reaction at a bond", "process": "chemical etching, by neutral molecules or atoms in a vacuum, with no ions, light or solvent", "equation": "the surface + F₂(g) → F (on a further Si46 and a further Si51) + F (on the site's own Si49), with the surface's Si46–Si51 parted", "notation": "A star marks an atom that is bound to the rest of the solid, a dot a dangling bond, and (g) one molecule or atom in the gas.", "surface": "Si(100)-(2×1), with one H on each dimer atom. On the reacting Si atom, F took the place of H. The surface had already been through (*Si)₂(*SiH)SiF + HF(g) → (*Si)₂SiF₂ + *SiH₂. Each earlier step gave the lowest such product that a search found, whatever its barrier.", "molecules": ["F₂, fluorine"], "method": {"slab": "The slab was cut from the bulk crystal, with 7 atomic layers and an H-capped back. The lowest 2 layers and their H are held. For this record DFT relaxed all but the 32 held atoms of the slab's 82 (Si₅₆H₂₄F₂), in a periodic cell of 10.87 by 10.87 Å at 90° (1.18 nm²) that is 25 Å high.", "dft": "Plane-wave PAW DFT, with a cutoff of 570 eV (around which the plane waves fade out), a 2×2 mesh of k-points shifted from Γ by 0.5 and 0.5 of a step, Gaussian smearing of 0.01 eV and a dipole correction. Each gas is one molecule in a box, at the same cutoff. Structures were converged on r²SCAN+rVV10's own forces, to 0.03 eV/Å unless a doubt says otherwise, by our optimiser, in which a learned potential only chooses the next point. Each energy is then a single point with a search for lower electronic states, magnetic ones included. The values in HSE06-D3(BJ), rev-vdW-DF2 and RPBE are such single points on r²SCAN+rVV10's structures, and not those methods' own minima or saddles. RPBE has no dispersion term, so can put a state that dispersion binds, as it does a large adsorbed molecule, far too high.", "search": "Paths were searched with the potential PET-MAD (PET-MAD-S 1.6, learned from r²SCAN without spin), with D3(BJ) added. From 5 choices of reacting atoms it relaxed 80 poses with the bonds half made, tried to climb from 16 of them to saddles, and drove the bonds from 10 other starts, and found 10 paths, repeats included. The choices were of these sorts: end on; side on. One of the lowest paths was then tried in DFT. A lower path, or another reaction altogether, may exist. Any barrier between the gas and the path's start wasn't searched for in DFT. Beside those counts, a second search from 40 new starts, with another learned potential, offered DFT no further path. Paths that begin after some other reaction were refused.", "zero_point_terms": "They are harmonic, from the vibrations of 13 atoms at and around the reacting bonds, with all the others held."}, "known_errors": ["Where 17 saddles from the same search were set against experiments, mostly for small molecules on silicon and metals, r²SCAN+rVV10's energy from the gas was off by 0.38 eV on average (70% of their mean size), and too low in 16. Against seven measured activation energies of eliminations from silanes, halodisilanes and germanes in the gas, r²SCAN+rVV10 with zero-point terms was off by 0.18 eV on average (8%), and missed our mark on the changes between like reactions (0.28 eV off, or about 100% of their mean size). On those molecules ωB97M-V (7%) and CCSD(T) (5%) met our marks. The highest step of one atom's removal didn't predict the measured activation energies of eight whole etches of Si and SiO₂, and missed our mark. Three of those, all by halogens or their atoms, had a stage for which no path to a stable product was found, and the other five were off by 0.8 eV on average (about 80%).", "In a random 44 steps with a whole barrier, a harder search from another seed moved that by a mean 0.04 eV (3%), and lowered no highest saddle by over 0.05 eV, but in two it found only a barrier 0.3 or 0.5 eV (5 or 48%) higher. Of eight with a partial or stray path, it lowered one by 1.05 eV (75% of those barriers' mean). Of 11 with no barrier, it gave a saddle in one. ", "Energies are electronic ones, extrapolated to no smearing, with no zero-point, thermal or entropy terms and no spin–orbit coupling. They hold for this slab and coverage, and the slab's size wasn't varied for this case.", "A surface that earlier steps prepared may not be in its lowest form. ", "Only this bond was searched, so the etchant may react more easily at another. "], "doubts": ["This is the flat monohydride, whereas a wafer that was last cleaned in HF is rougher and richer in H.", "Some of these results are doubtful; see the notes after them."], "reacting_bonds": {"mechanism_searched": "A search for the cleavage of just this bond found no path from the whole etchant and surface. So this one asked only for one F–F bond's parting beside it, and the equation tells what followed.", "how_the_search_began": "side on", "bonds_to_break": ["F83–F84"], "pairs_that_the_search_drew_together": ["Si49–F83", "Si41–F84"], "bonds_free_to_break_or_stay": ["Si49–Si41"]}, "outcome": "No barrier was found along this path. DFT followed it downhill to the reacted state. It starts 0.10 eV below the reactants apart, with the gas's nearest atom 2.9 Å from one of the surface's.", "values": [{"quantity": "barrier from the path's start to its end", "definition": "No saddle was found, in r²SCAN+rVV10. The other methods didn't test that.", "eV": {"r²SCAN+rVV10": 0.0}}, {"quantity": "reaction energy", "definition": "The energy of the path's end less that of the reactants apart. It's negative where the step releases energy. The product is the minimum in which this path ends, and may not be the lowest.", "eV": {"r²SCAN+rVV10": -5.9, "HSE06-D3(BJ)": -5.59, "rev-vdW-DF2": -5.62, "RPBE": -4.92}, "agreement": "The slab's 3 methods with dispersion agree on the sign, and span 0.31 eV, or 5% of r²SCAN+rVV10's value. RPBE, without dispersion, has the same sign as r²SCAN+rVV10.", "zero_point_term_to_add_eV": {"r²SCAN+rVV10": 0.05}}], "states": {"about": "All of these are r²SCAN+rVV10's, unless a key names another method. An atom's number is its place in the cell, and a bonded neighbour is any atom within about 1.3 times the sum of the covalent radii, which at a saddle can be a mere contact. Energies count from the surface before the step, with any arriving gas far away. Stiff vibrations are the harmonic ones above 1300 cm⁻¹, of the atoms around the reacting bonds alone. Bader's charges are left out where their basins were doubtful, and on a slab with covalent bonds between like atoms, where their signs can mislead. Löwdin's are on another scale, and are too positive by the electrons that their orbitals miss, as their mean shows. A slab's gap and edges are those of the whole thin slab at its k-points, surface states and underside included, so they aren't the material's own. Those points omit Γ, so they can overstate even the slab's gap, and serve only to compare states. Where a molecule has no bound empty level, its LUMO is a state of its box. The dipole is the whole cell's, and is positive where its positive end is on top.", "in_order": [{"state": "the surface before the step", "is": "a minimum", "lengths_Å": {"Si49–Si41": 2.34}, "stiff_vibrations_per_cm": [2166], "bonded_neighbours_Å": {"Si41": "Si49 2.34, Si37 2.35, Si50 2.36, Si34 2.37", "Si49": "F81 1.60, F80 1.61, Si48 2.34, Si41 2.34"}, "loewdin_charges_e": {"Si41": -0.07, "Si49": 1.23, "mean of all atoms": 0.04}, "gap_eV": {"r²SCAN+rVV10": 1.71, "HSE06-D3(BJ)": 2.15}, "band_edges_from_the_vacuum_eV": {"r²SCAN+rVV10": {"highest_filled": -5.43, "lowest_empty": -3.72}, "HSE06-D3(BJ)": {"highest_filled": -5.69, "lowest_empty": -3.54}}, "dipole_e_Å": -0.1}, {"state": "the arriving gas", "is": "a molecule of F₂", "lengths_Å": {"F83–F84": 1.4}, "bonded_neighbours_Å": {"F83": "F84 1.40", "F84": "F83 1.40"}, "loewdin_charges_e": {"F83": 0.02, "F84": 0.02, "mean of all atoms": 0.02}, "homo_lumo_gap_eV": {"r²SCAN+rVV10": 4.73, "HSE06-D3(BJ)": 7.19}}, {"state": "the path's start", "is": "no minimum, but the point from which DFT's free relaxation began, as the potential's search placed it", "energy_eV": -0.1, "lengths_Å": {"F83–F84": 1.4, "Si49–F83": 3.86, "Si41–F84": 4.47, "Si49–Si41": 2.34}}, {"state": "the path's end", "is": "a minimum", "energy_eV": -5.9, "lengths_Å": {"F83–F84": 5.0, "Si49–F83": 1.64, "Si41–F84": 4.3, "Si49–Si41": 2.45}, "stiff_vibrations_per_cm": [2185], "bonded_neighbours_Å": {"Si41": "Si37 2.36, Si50 2.36, Si34 2.38, Si49 2.45", "Si49": "F80 1.61, F83 1.64, F81 1.66, Si41 2.45, Si48 2.49", "F83": "Si49 1.64", "F84": "Si51 1.78, Si46 1.83"}, "loewdin_charges_e": {"Si41": -0.07, "Si49": 1.47, "F83": -0.51, "F84": -0.4, "mean of all atoms": 0.04}, "gap_eV": {"r²SCAN+rVV10": 1.19, "HSE06-D3(BJ)": 1.64}, "dipole_e_Å": -0.26, "other_bonds_since_the_reactants": "Si46–F84 and Si51–F84 formed, and Si46–Si51 parted"}]}, "structures": {"about": "Positions in Å of the reacting groups and the atoms that hold them, with the vacuum along +z. The minima and saddles are r²SCAN+rVV10's. The slab is periodic in its plane, so two bonded atoms may be printed a cell apart.", "the path's start": "Si34 2.72 8.19 12.46; Si37 5.40 5.39 12.30; Si41 4.15 6.78 13.73; Si46 1.28 9.59 13.73; Si48 1.38 4.01 13.72; Si49 2.64 5.51 15.00; Si50 5.96 7.66 14.96; Si51 2.22 0.50 14.96; F80 1.61 6.54 15.67; F81 3.34 4.80 16.25; F83 3.67 7.12 18.35; F84 3.16 8.30 17.81", "the path's end": "Si34 2.76 8.06 12.47; Si37 5.39 5.40 12.31; Si41 4.10 6.65 13.84; Si46 1.14 9.34 13.60; Si48 1.43 4.17 13.72; Si49 2.78 5.35 15.45; Si50 5.93 7.65 14.95; Si51 2.36 1.09 15.26; F80 1.48 6.14 15.98; F81 2.87 3.82 16.09; F83 3.82 5.89 16.59; F84 2.00 10.24 14.94"}, "notes_on_the_results": {"doubts": ["By the path's end, Si46–Si51 parted too. The search didn't ask for that, and the energies include it."]}, "run_times": ["r²SCAN+rVV10 relaxation, with the learned potential PET-MAD choosing the steps, 7 runs (80 to 84 atoms): 23 to 36 s each on 16 vCPUs (AMD EPYC).", "r²SCAN+rVV10 single point, with a search for lower electronic states, 9 runs (80 to 84 atoms): 44 to 94 s each on 16 vCPUs (AMD EPYC).", "search for the lowest product with the learned potential PET-MAD and D3(BJ), 2 runs (82 to 84 atoms): 161 to 173 s each on 16 vCPUs (AMD EPYC, Intel Xeon).", "r²SCAN+rVV10 relaxation of a molecule in the DFT code, with the learned potential PET-MAD choosing the steps, 2 runs (2 atoms): 11 to 16 s each on 8 vCPUs (AMD EPYC).", "r²SCAN+rVV10 single point of a molecule in the DFT code, with a search for lower electronic states, 2 runs (2 atoms): 17 to 18 s each on 8 vCPUs (AMD EPYC).", "relaxations with the learned potential PET-MAD and D3(BJ) (82 atoms): 130 s on 8 vCPUs (AMD EPYC).", "search for the step's paths with the learned potential PET-MAD and D3(BJ), 2 runs (84 atoms): 566 to 5,764 s each on 16 vCPUs (AMD EPYC).", "starts for a second search with the learned potential PET-MAD and D3(BJ), 2 runs (84 atoms): 212 to 235 s each on 8 vCPUs (AMD EPYC, Intel Xeon).", "searches for saddles and their ends with a learned potential, and not DFT, 2 runs (84 atoms): 139 to 177 s each on one shared H100.", "rev-vdW-DF2 single point of a molecule in the DFT code, with a search for lower electronic states (2 atoms): 8 s on 8 vCPUs (AMD EPYC).", "RPBE single point of a molecule in the DFT code, with a search for lower electronic states (2 atoms): 5 s on 8 vCPUs (AMD EPYC).", "HSE06-D3(BJ) single point of a molecule in the DFT code, with a search for lower electronic states (2 atoms): 14 s on 8 vCPUs (AMD EPYC).", "ωB97M-V single point of a molecule in the DFT code, with a search for lower electronic states (2 atoms): 33 s on 8 vCPUs (AMD EPYC).", "rev-vdW-DF2 single point, with a search for lower electronic states, 3 runs (82 to 84 atoms): 32 to 35 s each on 16 vCPUs (AMD EPYC).", "RPBE single point, with a search for lower electronic states, 3 runs (82 to 84 atoms): 25 to 34 s each on 16 vCPUs (AMD EPYC).", "HSE06-D3(BJ) single point, with a search for lower electronic states, 3 runs (82 to 84 atoms): 17 to 25 s each on one H200.", "ωB97M-V single point, with a search for lower electronic states, 2 runs (82 to 84 atoms): 39 to 51 s each on one H200.", "r²SCAN+rVV10 force constants by finite differences in the DFT code, 3 runs (82 to 84 atoms): 992 to 1,363 s each on 16 vCPUs (AMD EPYC 9755, Intel Xeon 6975P-C).", "r²SCAN+rVV10 force constants by finite differences in the DFT code (2 atoms): 20 s on 8 vCPUs (AMD EPYC).", "r²SCAN+rVV10 search for saddles and their ends in the DFT code, with the learned potential PET-MAD choosing the steps (84 atoms): 224 s on 16 vCPUs (AMD EPYC).", "search for open lines to the bond with the learned potential PET-MAD and D3(BJ) (84 atoms): 610 s on 16 vCPUs (AMD EPYC).", "r²SCAN+rVV10 search for a direct attack in the DFT code, with the learned potential PET-MAD choosing the steps, 2 runs (84 atoms): 444 to 660 s each on 16 vCPUs (AMD EPYC, Intel Xeon).", "search for an intact product with the learned potential PET-MAD and D3(BJ) (84 atoms): 265 s on 16 vCPUs (Intel Xeon)."]}